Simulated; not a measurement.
{"fragment": "SiH3", "formula": "SiH3", "covered_by": "F*, 12 in the cell, or 10.7 a nm²", "face": "Mo(110)", "about": "Part of a network of reactions for the thermal atomic layer deposition of Mo on itself. The slab was cut from the crystal at rev-vdW-DF2's lattice (a = 3.149 Å), and is 6.7 Å thick, with its lowest 50% of atoms held. In rev-vdW-DF2's tests of this slab with Cl, CO and an adatom, a finer k-mesh than the energies' moved an energy of adsorption by up to 0.03 eV (1.5%), a wider cell (where the site was the same) by 0.02 eV (0.8%), and more held layers by 0.02 eV (0.9%), where the percentages are of those energies' mean size. ", "method": "Plane-wave PAW DFT in our DFT code. rev-vdW-DF2 made the structures and vibrations, from starts that learned potentials proposed, and r²SCAN+rVV10, optB88-vdW and RPBE are single points on those structures. optB88-vdW is close kin to rev-vdW-DF2, so their agreement shows little. RPBE has no dispersion, so it binds large fragments too weakly, to the slab and to each other. A star marks what is adsorbed. Energies are electronic, with no zero-point energy unless they say so. PET-MAD ran with D3 dispersion. The slab is Mo64, with its lowest 32 atoms held, in a cell of 1.12 nm² by 22.5 Å, with a dipole correction. Its k-mesh is 2×2 shifted for structures and 3×3 for energies, which are extrapolated from a Gaussian smearing of 0.2 eV. Each energy had a search for lower electronic states. rev-vdW-DF2's also tested for a magnet, and the other methods have spin only where it found one. In a bond or a structure the slab's atoms are marked (s) and the layer's (l), and z is from the slab's highest atom under the layer alone. Atoms count as bonded within 1.22 times the sum of their covalent radii plus 0.1 Å, and hollows of different stacking aren't told apart. Wavenumbers are with the slab held still, so by the reduced mass the stretch of a bond to one of its atoms is too low, by up to about half where that atom is much the lighter. The layer is held still too, so the stretch of a heavy atom's bond to one of its light atoms can be several times too low. The layer's copies are spectators, and whatever the equation names is added to them. Every structure has that same count, which stay whole on the slab but are arranged anew, and its energy is taken against the layer alone, as its own search arranged it, which needn't be the lowest way. What is added can squeeze the spectators into the rest of a small cell, which can cost more than on a wide face at this coverage. Only a metal atom that is added, bare or in a complex, may bond to spectators, and not if one of its ligands is their like. Any other bond to one counts as another species, and so as another step. Whether such a layer would form, or last at a process's temperature, isn't tested here.", "the_layer_alone_in_rev-vdW-DF2": {"copies_by_their_bonds": {"F to 3 Mo": 8, "F to 2 Mo": 4}}, "known_errors": ["Against 9 binding energies of H, O and small molecules on Ru, Rh and Ir, derived from measurements, the mean absolute error was 0.33 eV (29% of the mean size) in rev-vdW-DF2, 0.49 (43%) in r²SCAN+rVV10, 0.33 (29%) in optB88-vdW and 0.29 (25%) in RPBE. In rev-vdW-DF2, all of them were too strong. RPBE's error is mostly that of NH₃ and two alkanes, which it binds too weakly or not at all. In rev-vdW-DF2, 7 differences between them of over 0.2 eV (0.61 on average) were 25% off, and 100% had the right sign. So rev-vdW-DF2 missed our pass mark (0.2 eV and 25%, with differences under 50% off and 85% right in sign). Trends between faces are barely tested. No measured case had a halogen, a precursor or a large ligand, or was on Mo or a compound.", "That check is of clean faces. Among spectators only two values were checked, water's binding among O on Ru and CO's barrier to burning among O on Rh (with 0.44 of a layer, against the measured 0.5), and the mean absolute error was 0.18 eV (20% of the mean size) in rev-vdW-DF2, 0.33 (37%) in r²SCAN+rVV10, 0.18 (21%) in optB88-vdW and 0.27 (30%) in RPBE. These are too few for a pass.", "A lower arrangement may exist. A fragment that is no step's reactant has seldom had such a start.", "Of 161 random states and tops on covered faces, a search twice as long from another seed found one lower by over 0.1 eV for 29 (18%), by 1.12 eV at most, and only a higher one for 25. It found one for 1 of the 2 that had none.", "In 14 random cases with no spin in the narrower cells, VASP's r²SCAN+rVV10 gave the saddles' heights over their two ends within 0.008 eV of this program's on average (1.0% of their mean size), and 0.04 eV at worst."], "search": "The learned potential PET-MAD relaxed 56 starts, and then 32 changes to the lowest. Some were set aside, as it broke up (20 starts); it bonded to a spectator (4 starts); a spectator rose out of contact with the slab (2 starts). Another learned potential relaxed the lowest again. DFT relaxed 5 of the proposed structures.", "reaction": "SiH4(g) → SiH3* + 0.5 H2(g)", "its_energy_eV": {"covered": {"rev-vdW-DF2": -1.77, "r²SCAN+rVV10": -1.95, "optB88-vdW": -1.56, "RPBE": -1.26, "range": "0.69 eV, 42% of their mean size (0.39 eV without RPBE)", "signs": "agree"}, "clean": {"rev-vdW-DF2": -2.11, "r²SCAN+rVV10": -2.36, "optB88-vdW": -1.95, "RPBE": -1.61}}, "rise_from_the_clean_face_eV": {"rev-vdW-DF2": 0.34, "r²SCAN+rVV10": 0.41, "optB88-vdW": 0.39, "RPBE": 0.35, "range": "0.07 eV, 19% of their mean size (0.07 eV without RPBE)", "signs": "agree"}, "in_rev-vdW-DF2": {"bonded": "Si to 3 Mo; H to 1 Mo (×2)", "bonded_on_the_clean_face": "Si to 3 Mo; H to 1 Mo (×2)", "bonds_to_the_slab_Å": {"Si1–Mo(s)": [2.48, 2.51, 2.65], "H3–Mo(s)": [1.83], "H4–Mo(s)": [1.85]}, "own_bonds_Å": {"Si1–H2": 1.49, "Si1–H3": 1.74, "Si1–H4": 1.69}, "bader_charge_e": -0.37, "bader_charges_e": {"Si1": 1.22, "H2": -0.59, "H3": -0.48, "H4": -0.52}, "work_function_eV": {"the_layer_alone": 5.59, "with_it": 5.71}, "wavenumbers_cm-1": "112 225 302 345 422 465 625 923 1183 1486 1529 2172", "to_the_nearest_spectators_Å": ["H4–F(l) 2.59", "H3–F(l) 2.64", "H4–F(l) 2.90"], "structure_Å": "Si1 0.00 0.00 1.80; H2 0.05 0.01 3.29; H3 0.25 1.72 1.64; H4 -1.51 -0.74 1.68; Mo(s) 1.48 -1.19 -0.04; Mo(s) 0.62 1.42 -0.13; Mo(s) -1.24 -1.04 -0.12; F(l) -3.47 -2.44 1.65; F(l) -2.01 3.07 1.39; F(l) -4.27 0.16 1.65"}, "doubts": ["Some of these results are doubtful; see the notes after them."], "notes_on_the_results": {"doubts": ["In rev-vdW-DF2 2 of 5 starts of SiH3* didn't stay as they were. The lowest of those became SiH* + 2 H*, 0.22 eV above the given state, which may be short-lived."]}, "run_times": ["a search for a fragment's layers with the learned potential PET-MAD (90 atoms): 5,253 s on 16 vCPUs (AMD EPYC).", "anneals by molecular dynamics, and relaxations with a learned potential, and not DFT (76 atoms): 202 s on one shared H100.", "relaxations with a learned potential, and not DFT, 2 runs (76 to 80 atoms): 2 s each on one shared H100.", "rev-vdW-DF2 relaxation of a slab in our DFT code, 10 runs (76 to 80 atoms): 44 to 463 s each on 16 vCPUs (AMD EPYC, Intel Xeon).", "rev-vdW-DF2 single point on a slab in our DFT code, with a search for lower electronic states, 3 runs (76 to 80 atoms): 23 to 557 s each on 16 vCPUs (AMD EPYC, Intel Xeon).", "a search for a fragment's poses with the learned potential PET-MAD (68 atoms): 80 s on 16 vCPUs (AMD EPYC).", "a search for a fragment's poses among spectators with the learned potential PET-MAD (80 atoms): 319 s on 16 vCPUs (AMD EPYC).", "r²SCAN+rVV10 single point on a slab in our DFT code, with a search for lower electronic states, 2 runs (76 to 80 atoms): 183 to 481 s each on 16 vCPUs (Intel Xeon).", "optB88-vdW single point on a slab in our DFT code, with a search for lower electronic states, 2 runs (76 to 80 atoms): 45 to 93 s each on 16 vCPUs (AMD EPYC).", "RPBE single point on a slab in our DFT code, with a search for lower electronic states, 2 runs (76 to 80 atoms): 31 to 79 s each on 16 vCPUs (AMD EPYC, Intel Xeon).", "rev-vdW-DF2 force constants of an adsorbate by finite differences in our DFT code (80 atoms): 643 s on 16 vCPUs (Intel Xeon)."]}